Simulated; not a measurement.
{"material": "amorphous Ge₁₅P₆Te₇₉", "family": "selector and phase-change alloys", "design": {"base": "Te", "second": "Ge", "second_percent": 15, "third": "P", "third_percent": 6, "fourth": null, "fourth_percent": 0}, "nominal_atomic_percent": {"Ge": 15.0, "P": 6.0, "Te": 79.0}, "method": "One cell of this glass, which learned potentials quenched from the melt and DFT then relaxed. One cell's values scatter about the glass's. The melts were cooled under a load, which was chosen to bring six trial glasses near their measured densities. So fast a quench leaves more disorder than a real glass has, and the composition may really crystallise or unmix. VASP then calculated the cells in r²SCAN+rVV10 at one k-point, without spin. A cell counts as relaxed if no force is over 0.15 eV/Å. A learned potential proposes how the ions follow a strain or a field, and directions in which it slides are pinned. That can leave one cell's modulus a fifth too high. The moduli are Voigt's averages, an upper bound. Neighbours are counted within 0.4 Å of the sum of their covalent radii but not across four-membered rings, and their means are over the atoms. The mean bond length averages each kind of bond's median. The formation energy is from the elements' crystals and molecules, whose runs had their own cutoff and k-meshes, with no correction. The electrons' responses are plain r²SCAN's. The spectrum is of independent electrons on a finer mesh, with the empty bands raised by HSE06's shift. Tauc's line is fitted where α is 100,000 to 400,000 per cm. The index is at 1550 nm, from that spectrum alone. The index leaves out the defects' absorption, below the Tauc gap or under 0.25 eV in r²SCAN. A nearly gapless cell's index can be a fifth from the others'.", "check_against_measurements": {"summary": "Against measurements on chalcogenide films and glasses, this method's mean error, and its root-mean-square error in a change, were: density 3% low and 4% (32 cases, and 1 with no value); Young's modulus 14% low and 20% (32 cases); index 7% high and 11% (18 cases); dielectric constant κ 4% high and 24% (8 cases, and 2 with no value); Tauc gap 22% low and 29% (27 cases). Over amorphous materials of all sorts, they were 1% high and 2% for 50 bond lengths, and 1% high and 13% for 53 coordination numbers. Between like materials the Tauc gap did no better than predicting no change. There were too few cases to judge dielectric constant κ. No formation energy or thermal conductivity was compared.", "properties": {"density": {"bar": "met", "least_change_taken_as_resolved": "10%"}, "Young's modulus": {"bar": "missed, with an error in a change of 20%, against a bar of 13% and 44% for predicting no change", "least_change_taken_as_resolved": "22%"}, "refractive index": {"bar": "missed, with an error in a change of 11%, against a bar of 3.5% and 22% for predicting no change", "least_change_taken_as_resolved": "13%"}, "mean bond length": {"bar": "missed, with an error in a change of 2.7% among films, against a bar of 2% and 22% for predicting no change", "least_change_taken_as_resolved": "4%"}, "mean coordination number": {"bar": "missed, with an error in a change of 13% (15% among films), against a bar of 10% and 69% for predicting no change", "least_change_taken_as_resolved": "17%"}}, "failed": {"Tauc gap, between like materials": "an error in a change of 29%, against a bar of 9% and 24% for predicting no change"}}, "atoms_in_the_cell": {"Ge": 15, "P": 6, "Te": 79}, "density_g_per_cm3": 5.262, "youngs_modulus_gpa": 17.433, "mean_coordination": 2.42, "mean_bond_length_angstrom": 2.684, "formation_energy_ev_per_atom": 0.106, "refractive_index": 4.118, "tauc_gap_ev": 0.624, "bulk_modulus_gpa": 13.765, "shear_modulus_gpa": 6.763, "hse06_gap_between_levels_at_gamma_ev": 0.4, "failures": ["It gave no response to a field. Its gap in r²SCAN is under 0.25 eV, which is too narrow for a finite field."], "structure_from_the_learned_potential": {"cubic_cell_side_angstrom": 15.168, "positions_angstrom": {"Ge": [[7.768, 13.387, 14.574], [13.006, 10.209, 1.324], [4.495, 11.288, 13.776], [13.564, 0.337, 5.37], [6.017, 3.589, 10.718], [5.472, 9.218, 7.385], [2.288, 1.122, 6.372], [14.06, 0.834, 7.757], [4.929, 0.114, 12.025], [1.501, 14.133, 13.265], [11.136, 6.068, 4.624], [1.702, 5.907, 12.938], [13.011, 13.726, 15.083], [12.958, 9.334, 4.842], [8.693, 6.667, 1.292]], "P": [[0.81, 2.078, 8.044], [14.775, 8.64, 1.453], [14.746, 6.213, 4.222], [7.234, 12.015, 6.719], [14.874, 8.374, 3.687], [10.337, 15.049, 1.371]], "Te": [[3.852, 10.783, 8.67], [12.833, 5.974, 2.591], [11.878, 13.542, 4.861], [0.388, 8.393, 8.287], [11.552, 14.002, 9.967], [8.922, 0.483, 6.984], [2.53, 4.26, 5.497], [11.067, 7.919, 10.452], [10.83, 7.088, 14.912], [9.773, 0.197, 4.277], [6.337, 14.401, 9.982], [10.938, 4.067, 14.966], [8.358, 13.103, 11.967], [12.233, 5.415, 11.344], [14.328, 12.449, 1.771], [6.139, 10.817, 11.591], [7.401, 10.527, 0.72], [6.471, 1.853, 3.801], [3.777, 4.404, 13.539], [8.084, 6.569, 7.218], [2.607, 7.205, 9.502], [4.207, 0.478, 3.128], [8.654, 0.794, 14.87], [3.935, 2.928, 9.269], [5.098, 4.726, 1.335], [9.115, 13.141, 8.024], [8.324, 7.395, 10.616], [11.504, 11.372, 10.941], [5.237, 6.706, 7.965], [14.301, 8.331, 10.724], [10.619, 12.69, 0.327], [0.201, 2.954, 14.532], [5.386, 9.697, 4.805], [1.469, 14.706, 0.698], [5.322, 11.833, 1.954], [2.428, 0.895, 11.733], [8.288, 3.136, 9.56], [6.32, 2.17, 12.88], [5.091, 13.926, 14.272], [1.395, 5.005, 2.982], [2.363, 11.919, 12.216], [15.064, 5.675, 14.834], [12.526, 0.95, 0.772], [0.209, 4.295, 7.082], [8.759, 6.842, 3.922], [1.416, 9.677, 4.912], [12.233, 1.884, 9.332], [5.192, 0.911, 7.891], [7.322, 13.502, 3.194], [14.706, 13.785, 8.948], [14.228, 11.061, 11.548], [3.104, 12.337, 6.471], [14.075, 14.059, 12.689], [10.271, 0.05, 12.262], [10.105, 3.98, 12.315], [7.916, 9.929, 7.997], [5.526, 4.424, 4.137], [13.17, 2.617, 4.117], [3.068, 1.878, 0.942], [0.778, 14.975, 4.514], [11.179, 9.741, 3.054], [11.647, 9.909, 14.305], [7.922, 4.261, 0.595], [2.648, 8.315, 12.818], [7.873, 9.033, 12.807], [3.534, 7.858, 3.974], [5.22, 5.9, 11.669], [7.556, 3.848, 7.011], [2.276, 14.206, 8.372], [1.391, 10.299, 0.96], [0.919, 4.871, 10.631], [12.092, 7.567, 6.543], [14.067, 11.346, 5.939], [8.524, 11.507, 4.627], [11.019, 3.556, 5.614], [14.451, 2.714, 11.893], [3.115, 8.165, 0.401], [6.409, 7.895, 1.096], [11.853, 4.496, 8.321]]}}, "structure_relaxed_by_dft": {"cubic_cell_side_angstrom": 15.303, "positions_angstrom": {"Ge": [[7.997, 13.405, 14.569], [13.415, 10.393, 1.431], [4.653, 11.204, 13.939], [13.632, 0.456, 5.455], [6.048, 3.622, 11.115], [5.483, 9.414, 7.2], [2.243, 1.441, 6.319], [14.219, 0.862, 7.815], [5.0, 0.012, 12.256], [1.612, 14.039, 13.287], [11.16, 6.324, 4.641], [1.6, 5.903, 13.188], [13.367, 13.804, 15.221], [13.118, 9.601, 4.896], [8.47, 6.599, 1.568]], "P": [[0.799, 2.142, 8.14], [15.131, 8.785, 1.637], [14.76, 6.353, 4.34], [7.108, 12.591, 6.778], [15.04, 8.499, 3.839], [10.609, 15.01, 1.241]], "Te": [[3.282, 10.657, 7.969], [12.894, 6.21, 2.646], [11.993, 13.743, 4.946], [0.25, 8.029, 7.954], [11.727, 13.787, 9.861], [8.973, 1.038, 6.663], [2.387, 4.53, 5.76], [11.103, 7.756, 10.511], [10.603, 7.139, 0.142], [10.043, 0.254, 3.686], [6.256, 14.567, 10.037], [11.094, 4.434, 15.149], [8.377, 13.173, 11.855], [12.124, 5.221, 11.423], [14.613, 12.682, 1.979], [6.152, 10.78, 11.691], [7.342, 10.373, 0.311], [6.42, 1.283, 4.045], [3.838, 4.769, 13.999], [8.3, 6.631, 7.594], [2.699, 7.705, 9.339], [4.036, 0.296, 3.211], [8.852, 0.677, 15.008], [3.996, 3.028, 9.565], [5.323, 4.616, 1.943], [8.815, 14.033, 8.039], [8.334, 7.502, 10.379], [11.674, 11.221, 10.919], [5.114, 6.929, 8.016], [14.49, 8.047, 10.572], [11.093, 12.498, 0.023], [0.311, 2.712, 14.625], [5.634, 9.764, 4.577], [1.63, 14.697, 0.574], [5.544, 11.907, 1.991], [2.5, 0.756, 11.869], [8.311, 3.071, 9.944], [6.287, 2.09, 13.207], [5.313, 13.847, 14.491], [1.251, 5.044, 3.199], [2.594, 11.874, 12.203], [15.18, 5.389, 15.098], [12.715, 0.905, 0.736], [0.068, 4.37, 7.278], [8.755, 7.179, 4.091], [1.585, 9.436, 5.287], [12.199, 1.768, 9.23], [5.129, 1.054, 8.001], [7.698, 13.536, 2.977], [14.916, 13.886, 8.906], [14.432, 10.781, 11.0], [3.26, 12.876, 6.184], [14.329, 13.987, 12.777], [10.494, 15.052, 12.051], [9.892, 4.12, 12.65], [7.702, 10.547, 8.151], [5.633, 3.936, 4.635], [13.186, 2.74, 4.284], [3.237, 1.673, 0.88], [0.644, 0.49, 4.313], [11.398, 10.006, 3.008], [12.723, 10.338, 14.281], [7.952, 4.073, 1.116], [1.894, 8.473, 12.975], [8.284, 9.385, 12.78], [3.625, 7.929, 4.061], [5.593, 5.952, 12.246], [7.578, 3.911, 7.413], [2.376, 14.447, 8.26], [1.618, 10.452, 1.211], [0.836, 4.727, 10.948], [12.096, 7.85, 6.554], [13.969, 11.589, 6.253], [8.521, 11.723, 4.905], [10.938, 3.808, 5.585], [14.523, 2.693, 12.044], [3.081, 8.27, 0.199], [6.242, 7.852, 0.942], [11.822, 4.412, 8.42]]}}, "run_times": ["melt and quench on a learned NEP in LAMMPS, and an anneal on PET-MAD-S 1.6, 6 runs (100 atoms): 943 to 1,014 s each on 4 vCPUs (AMD EPYC).", "r²SCAN+rVV10 relaxation in VASP, 6 runs (100 atoms): 1,071 to 3,111 s each on 16 vCPUs (AMD EPYC).", "a step, with no result, 4 runs: 129 to 167 s each on 16 vCPUs (AMD EPYC).", "r²SCAN+rVV10 elastic constants in VASP, 5 runs (100 atoms): 1,019 to 1,918 s each on 16 vCPUs (AMD EPYC, Intel Xeon).", "HSE06 levels in VASP, 4 runs (100 atoms): 192 to 272 s each on 16 vCPUs (AMD EPYC, Intel Xeon).", "r²SCAN optical spectrum in VASP, 4 runs (100 atoms): 651 to 811 s each on 16 vCPUs (AMD EPYC).", "r²SCAN+rVV10 elastic constants in VASP, with no result: 274 s on 16 vCPUs (AMD EPYC)."]}